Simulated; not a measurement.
{"formula": "GaSn4Sb5", "space_group": "R3m", "property": "relaxed structure and formation energy", "method": {"name": "r²SCAN+rVV10", "program": "dft", "known_error": "On layered crystals in our tests, it missed measured formation enthalpies by 0.08 eV per atom and volumes by 1.9% on average. Its competing phases and elements may have used any of our builds. Put on one zero, their energies agreed within 0.13 meV per atom in nine of ten, but about one magnetic run in fifty ended in another state."}, "notes": ["A learned potential took the relaxation's first steps, and DFT finished it. No distortion of lower symmetry was looked for, except any that an order of spins or orbitals brings, so the crystal may be unstable against one.", "The values with spin–orbit coupling rest on a further run, with no atom moved. All the others leave it out.", "The hull is built from a list of measured and predicted phases of these elements, in the same method. Most of those were relaxed by a learned potential and then loosely by DFT, which in a few left the potential's cell as it was.", "A label such as Sn1 counts that element's sites, in the structure's order.", "Our list of phases has no other structure of this formula, so none was compared.", "With spin–orbit coupling a gap in r²SCAN+rVV10 is usually too narrow, so it needn't be nearer the real one than the gap without."], "caution": "Some of these results are doubtful; see the notes after them.", "values": {"formation_energy_eV_per_atom": 0.072, "energy_above_hull_meV_per_atom": 125, "cohesive_energy_eV_per_atom": 3.02, "band_gap_eV": 0.21, "gap_is_direct": false, "least_direct_gap_eV": 0.66, "density_g_per_cm3": 5.1, "volume_Å3_per_atom": 37.55, "magnetic_order": "none", "formation_energy_with_spin_orbit_eV_per_atom": 0.075, "band_gap_with_spin_orbit_eV": 0.09, "least_direct_gap_with_spin_orbit_eV": 0.49, "dimensions_of_bonding": 2, "is_polar": true, "nearest_neighbours_Å": {"Ga–Sb": 2.62, "Sn–Sb": 2.81}, "neighbours": {"Ga": "4 Sb (1 at 2.62 and 3 at 2.66 Å) [tetrahedron]", "Sn1 and Sn2": "4 Sb at 2.81 to 2.84 Å [tetrahedron, angles 100 to 118°]", "Sn3 and Sn4": "3 Sb at 2.88 Å [trigonal pyramid]", "Sb1": "4 Sn (1 at 2.81 and 3 at 2.88 Å) [tetrahedron, angles 98 to 119°]", "Sb2": "3 Ga at 2.66 Å and 1 Sn at 2.82 Å", "Sb3 and Sb4": "3 Sn at 2.84 Å [trigonal pyramid]", "Sb5": "1 Ga at 2.62 Å and 3 Sn at 2.88 Å"}, "lowest_mixture_of_other_formulas": [{"formula": "SnSb", "space_group": "C2/m", "share_of_atoms": 0.8, "formation_energy_eV_per_atom": -0.014, "structure_is_by_analogy": true}, {"formula": "GaSb", "space_group": "F-43m", "share_of_atoms": 0.2, "formation_energy_eV_per_atom": -0.206, "structure_is_from": "the Materials Project"}], "energy_above_that_mixture_meV_per_atom": 125}, "structure": {"cell": {"a": 4.349, "c": 68.776}, "sites": [["Ga", "3a", 0, 0, 0], ["Sn", "3a", 0, 0, 0.1952], ["Sn", "3a", 0, 0, 0.3871], ["Sn", "3a", 0, 0, 0.608], ["Sn", "3a", 0, 0, 0.8004], ["Sb", "3a", 0, 0, 0.1543], ["Sb", "3a", 0, 0, 0.3461], ["Sb", "3a", 0, 0, 0.5477], ["Sb", "3a", 0, 0, 0.7397], ["Sb", "3a", 0, 0, 0.962]], "relaxed_in": "r²SCAN+rVV10", "before_relaxation": {"source": "a calculated one from the Alexandria database", "space_group": "R3m", "cell": {"a": 4.436, "c": 69.48}, "sites": [["Ga", "3a", 0, 0, 0], ["Sn", "3a", 0, 0, 0.1955], ["Sn", "3a", 0, 0, 0.3871], ["Sn", "3a", 0, 0, 0.608], ["Sn", "3a", 0, 0, 0.8007], ["Sb", "3a", 0, 0, 0.1544], ["Sb", "3a", 0, 0, 0.3459], ["Sb", "3a", 0, 0, 0.5479], ["Sb", "3a", 0, 0, 0.7396], ["Sb", "3a", 0, 0, 0.9617]]}}, "notes_on_the_results": {"notes": ["With a gap as narrow as this crystal's, r²SCAN+rVV10 can put the wrong valley lowest, as it does in Ge.", "The strongest bonds, judged by their lengths, form layers, and the shortest contact between those is Sn–Sb at 4.15 Å.", "The formation energy is relative to α-Ga, grey Sn and rhombohedral Sb.", "No moments survive from a start with parallel spins.", "The band gap is indirect, from a point near k = (0.04, 0.04, 0) to the zone-boundary point k = (0, 0.5, 1). The least direct gap lies at Γ. Here k is in the reciprocal axes of the conventional cell.", "In r²SCAN+rVV10, a gap as narrow as this crystal's is often half the real one, or less."]}, "run_times": {"relaxation_and_ground_state": ["The learned potential PET-MAD, first guess at the structure, which DFT may not use (10 atoms): 15 s on 4 vCPUs (AMD EPYC).", "r²SCAN+rVV10 single point, 2 runs (10 atoms, 49 k-points): 15 s and 31 s (spin-polarised) on 4 vCPUs (Intel Xeon).", "r²SCAN+rVV10 relaxation, 2 runs (10 atoms): 12 s (49 k-points, 7 steps) and 14 s (169 k-points, 6 steps) on 16 vCPUs (AMD EPYC).", "r²SCAN+rVV10 single point with band energies, 2 runs (10 atoms, 64 k-points): 11 s (bands at 54 k-points) and 15 s (bands at 60 k-points) on 16 vCPUs.", "r²SCAN+rVV10+SOC single point with band energies, 2 runs (10 atoms, 49 k-points): 11 s (bands at 10 k-points) and 15 s (with a search for the band edges over many further k-points) on 16 vCPUs (AMD EPYC).", "Together these used 25 vCPU-minutes."]}}